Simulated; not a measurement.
{"material": "amorphous As₂₃Ge₅Se₇₂", "nominal_atomic_percent": {"As": 23.0, "Ge": 5.0, "Se": 72.0}, "how_its_cells_were_made": "A learned potential (a NEP) cooled 6 melts of about 100 atoms (starting temperature 1200 K) at 0.7 K/ps, under 0.3 GPa, and another, PET-MAD, annealed them. VASP, in r²SCAN+rVV10 without spin, then relaxed each glass's atoms and volume at 0 K. The melts were cooled under a load, which was chosen to bring six trial glasses near their measured densities. So fast a quench leaves more disorder than a real glass has, and the composition may really crystallise or unmix.", "cell": "Number 4 of 6. One cell's values scatter about the glass's.", "atoms_in_the_cell": {"As": 24, "Ge": 5, "Se": 74}, "structure": {"method": "A learned potential's quench, last relaxed in r²SCAN+rVV10 by our DFT code.", "cubic_cell_side_angstrom": 14.516, "positions_angstrom": {"As": [[12.55, 10.49, 5.16], [0.55, 0.03, 5.05], [13.85, 4.36, 7.78], [13.29, 3.0, 4.11], [1.53, 10.46, 11.15], [5.05, 9.18, 4.39], [10.56, 9.64, 9.95], [5.66, 13.85, 13.14], [5.46, 7.3, 7.22], [3.51, 5.65, 14.08], [10.78, 13.16, 1.03], [13.11, 6.51, 12.32], [3.35, 3.37, 9.22], [7.64, 0.31, 7.43], [4.14, 5.07, 3.17], [5.46, 12.34, 7.01], [8.58, 0.26, 10.99], [6.62, 14.27, 3.87], [0.4, 1.18, 9.25], [8.51, 8.08, 12.38], [10.83, 12.97, 9.36], [11.76, 0.37, 6.37], [10.41, 5.49, 0.1], [9.89, 8.37, 6.53]], "Ge": [[9.58, 0.82, 3.17], [8.32, 6.29, 9.11], [3.46, 5.99, 6.54], [11.4, 4.75, 10.22], [2.22, 11.04, 7.1]], "Se": [[0.95, 6.24, 11.9], [3.64, 9.98, 12.28], [1.97, 13.56, 12.3], [1.03, 9.0, 7.62], [3.25, 3.22, 1.84], [1.23, 4.82, 13.76], [2.22, 14.24, 8.55], [4.36, 6.07, 11.84], [0.64, 12.53, 8.07], [12.44, 4.14, 12.24], [10.55, 9.34, 12.35], [14.49, 9.41, 12.65], [4.96, 8.72, 2.02], [12.42, 11.26, 10.0], [6.25, 2.09, 6.53], [0.57, 2.39, 7.18], [9.09, 4.88, 10.85], [10.02, 1.73, 5.34], [11.08, 1.04, 1.35], [3.88, 0.33, 11.84], [8.64, 1.77, 9.09], [6.8, 1.31, 12.26], [13.6, 5.0, 5.48], [8.76, 13.09, 14.13], [11.8, 3.19, 8.5], [7.02, 9.91, 13.15], [11.96, 14.44, 12.67], [6.8, 6.3, 0.43], [13.34, 11.41, 13.3], [13.85, 1.46, 13.0], [14.19, 11.73, 0.95], [9.62, 12.97, 3.21], [4.86, 0.76, 5.19], [0.88, 0.13, 14.09], [10.62, 12.86, 6.94], [3.01, 11.85, 4.95], [5.26, 13.07, 2.26], [0.87, 1.93, 3.52], [12.81, 14.05, 4.41], [10.28, 7.76, 4.26], [10.04, 1.33, 12.62], [3.87, 4.01, 5.35], [8.97, 11.45, 9.65], [7.69, 8.41, 10.03], [12.23, 8.92, 6.95], [12.48, 6.86, 10.0], [6.39, 7.26, 4.99], [1.55, 2.7, 10.69], [4.91, 3.95, 11.05], [7.42, 10.98, 6.49], [13.93, 9.04, 3.69], [7.42, 1.61, 2.58], [6.43, 5.3, 8.04], [10.43, 10.1, 4.04], [4.52, 3.51, 14.38], [6.84, 10.84, 4.21], [2.02, 8.57, 9.72], [2.75, 9.29, 1.35], [2.18, 7.43, 5.06], [2.4, 5.49, 8.63], [4.18, 10.82, 8.4], [10.07, 6.18, 7.49], [10.79, 4.4, 2.2], [13.2, 4.43, 2.17], [4.58, 0.12, 0.64], [1.2, 12.61, 3.71], [13.14, 9.64, 1.62], [8.21, 4.43, 0.19], [8.02, 7.29, 2.16], [9.88, 7.77, 0.77], [1.96, 6.08, 3.13], [6.06, 13.7, 8.89], [8.07, 10.93, 0.42], [3.17, 11.01, 14.34]]}}, "density": {"method": "The volume that VASP's r²SCAN+rVV10 gave after the learned potential's quench.", "known_error": "It was about 4% under the measured density in 32 chalcogenide glasses and films.", "g_per_cm3": 4.35}, "thermal_conductivity": {"method": "Calculated by the harmonic theory of Allen and Feldman, in r²SCAN+rVV10 without spin, by our plane-wave PAW DFT code. That relaxed the cell's atoms again at its volume, to 0.003 eV/Å, and found its force constants by perturbation theory, at 300 eV and Γ. They were interpolated to 4×4×4 wavevectors, with the long-ranged forces of the Born charges. A mode's diffusivity sums its couplings to the others by the heat flux, and we gave that sum's delta function a Gaussian's standard deviation of 0.36 meV, which is four spacings of the lower half of the modes. The modes have Bose–Einstein statistics, and the structure is frozen at every temperature. Anharmonicity, the long free paths of sound waves, any electrons' heat and a film's interfaces are left out.", "known_error": "It usually reads low, and it failed its check on changes. For about 35 chalcogenide glasses and films at room temperature, it gave a median of about 0.75 of the measured value, and 0.6 to 1.15 for eight in ten. Most bulk selenides read about 0.7, as did Ge₂Sb₂Te₅, the best-measured film, while one laboratory's films and two Te-rich glasses mostly read high. It followed the changes among bulk Ge–Ga–Se glasses, but among like tellurides it did worse than assuming none. Other temperatures are unchecked, and many such glasses soften or crystallise below 600 K.", "cautions": ["Some of these results are doubtful; see the notes after them."], "at_300_k_w_per_m_k": 0.152, "along_x_y_and_z_at_300_k_w_per_m_k": [0.154, 0.132, 0.168], "by_temperature_w_per_m_k": {"100 K": 0.138, "150 K": 0.146, "200 K": 0.149, "250 K": 0.151, "300 K": 0.152, "400 K": 0.153, "500 K": 0.153, "600 K": 0.153}, "notes_on_the_results": {"cautions": ["In this cell, some interpolated modes away from Γ are imaginary, and are left out."]}}, "dielectric_response": {"method": "Perturbation theory in r²SCAN+rVV10 by our DFT code, on one shifted k-point, with the ions' part from the harmonic modes at Γ. One soft mode can dominate that part in a cell.", "known_error": "These weren't checked against measurements, and defect levels in a quenched cell's gap can inflate them. In 99 chalcogenide cells the electronic constant was a median 6% above that of a method in VASP, and the static one 9%.", "electronic_dielectric_constant": 7.69, "static_dielectric_constant": 9.99, "mean_born_charges_e": {"As": 1.6, "Ge": 2.47, "Se": -0.69}}, "run_times": ["r²SCAN+rVV10 relaxation, perturbation theory with a field and Allen–Feldman sums in our DFT code (103 atoms): 1,222 s on 16 vCPUs (AMD EPYC)."]}